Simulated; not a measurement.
{"formula": "Zr3NbCo8", "space_group": "R3m", "property": "magnetic moments under pressure", "method": {"name": "r²SCAN, from cells of slightly less and more volume with the shape and atoms relaxed, at 0 K", "program": "dft", "known_error": "In our tests of r²SCAN on three strongly magnetic metals, the net moment's fall with pressure was within 12% of the measured one in two of them, but three times too small in YFe₂, and in 29 crystals whose d ln m/d ln V was 1 or more, another meta-GGA found no magnetic order in half, and typically differed by a factor of two in the rest."}, "notes": ["The remaining notes are on the crystal's structure and ground state.", "r²SCAN puts the magnetic metals Cr, Fe and Co too low in energy beside many of their compounds, so one that has been made can seem unstable, most of all where that element is among its competing phases.", "r²SCAN can give a metal moments that are too large, or that the real one lacks, and can choose the wrong order."], "structure": {"cell": {"a": 4.881, "c": 23.91}, "sites": [["Zr", "3a", 0, 0, 0], ["Zr", "3a", 0, 0, 0.1272], ["Zr", "3a", 0, 0, 0.5068], ["Nb", "3a", 0, 0, 0.6311], ["Co", "3a", 0, 0, 0.3152], ["Co", "3a", 0, 0, 0.8157], ["Co", "9b", 0.1666, 0.8334, 0.8992], ["Co", "9b", 0.1669, 0.8331, 0.3987]], "relaxed_in": "r²SCAN", "starting_structure": "a calculated one, made by putting other elements into a structure from the Materials Project or the Crystallography Open Database and relaxing it with the learned potential PET-OMat"}, "values": {"log_moment_slope_with_log_volume": 1.58, "hydrostatic_bulk_modulus_GPa": 175}, "ground_state": {"method": "r²SCAN", "program": "dft", "energy_above_hull_meV_per_atom": 58, "magnetic_order": "ferromagnetic"}, "notes_on_the_results": {"notes": ["With 2% less and more volume (steps of 0.02 in ln V), and the shape and atoms relaxed, in the same magnetic order, the pressure changes by +3.66 and −3.35 GPa, which is a bulk modulus of 175 GPa. Each 1% of volume changes a by 0.33% and c by 0.33%.", "The integral of the spin density's size, which is 1.17 μB per atom, changes by −3.12% when squeezed and by +3.19% when stretched, so d ln m/d ln V is 1.58. The net moment changes by −0.138 and +0.142 μB per formula unit."]}, "run_times": {"this_property": ["r²SCAN relaxation in a fixed cell, 5 runs (12 atoms, 500 k-points, spin-polarised): from 34 s (2 steps) to 91 s (4 steps) on 16 vCPUs (Intel Xeon), summing to 5.7 min."]}}